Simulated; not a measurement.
{"material": "amorphous HfSiO₄", "defect": "Re in place of Hf", "method": "These results are calculated by density functional theory, in the hybrid HSE06 unless a key names another functional. The film is modelled by 6 periodic cells, with no surface, which were chosen from 8 for a low energy, a wide gap and few dangling bonds. First the learned potential PET-MAD-S 1.6 quenched them from the melt at about 70 K/ps, with springs to keep hot anions from pairing. r²SCAN then aged each by keeping whichever of over 100 local disturbances lowered it, and r²SCAN+rVV10 relaxed it to zero stress. Plain r²SCAN then relaxed its atoms once more. Each site is a random Hf atom of a cell. The film only relaxes about the defect, and isn't melted or annealed with it, so an impurity that was there during growth may be bonded otherwise. Our plane-wave PAW DFT code relaxed each charge at fixed volume and spin, first in r²SCAN (500 eV) from distorted starts and from the neighbouring charges' structures, and then in HSE06 (450 eV) from the best of those, at Γ. Spin–orbit coupling and zero-point motion are left out. Charged cells have Kumagai and Oba's correction, and vertical levels that of Gake et al., both in our own code, with the film's dielectric constants from perturbation theory in r²SCAN, at Γ in one to three of its cells.", "known_error": "In our tests, mostly on vacancies, H and main-group guests in oxides and nitrides, a site's thermodynamic level in HSE06 moved by 0.05 eV in VASP at the same structures (root mean square), by 0.2 in a cell four times as large, and by 0.2 with 60% more starts, which moved a mean of six sites by 0.1. Most hardly moved, and a few by 1 eV or more. Those starts moved HSE06's vertical levels by 0.4 eV, and formation energies in both HSE06 and r²SCAN by 0.2, apart from two sites in Si₃N₄. Where we compared them, HSE06's gaps of such cells lay from about 1.5 eV under measured ones (SiO₂ and AlN) to about 1 over (Nb₂O₅), so whether a level near an edge is in a real film's gap isn't settled.", "check_against_measurements": "In HSE06, eleven vertical levels in amorphous oxides were 0.9 eV from measured absorption, photoemission and detrapping energies (root mean square), which misses our bar of 0.6, though an absorption also has the attraction that these leave out. The error in a change was 1.2 eV, against 2.1 for predicting none. HSE06's thermodynamic levels in two silicate glasses failed against redox potentials in melts: under 80% of pairs were in order, and changes were worse than predicting none. A melt compensates each charge and these cells don't, and the errors follow the defect's charge, by about 1 eV for each unit.", "definitions": "A level is the Fermi level at which two relaxed charges are equal in energy, whatever barrier lies between them. A vertical level keeps the atoms of its first charge, and has no attraction between electron and hole. Each method's edges are its own highest filled and lowest empty levels of the same cell with nothing added. They can be tail states, and they and the film's own traps can lie on the miscoordinated atoms that a fast quench leaves. U is the level at which a charge gains an electron less that at which it loses one. It is given only at sites where every carrier is on or beside the defect, and the spin on the Re changes in both steps with no bond between anions made or broken, so its mean needn't be the difference of the mean levels. A carrier counts as spread if under about half of it lies in a sphere of 15 atoms' volume. So small a cell can't hold a shallow, hydrogen-like state. A state with no unpaired electron is spin-restricted. Each method has its own state of each charge, which is the lowest that it found, except that one with a spread carrier has to be 0.7 eV lower to count, and one with a carrier trapped elsewhere 0.5 eV. Charges that weren't tried can be lower, as the film itself can trap further carriers. A bond is any contact within 0.45 Å of the covalent radii's sum that no third atom bridges at over 80°. Formation energies have the Fermi level at the method's own valence edge, and exchange atoms with hcp Re and hcp Hf. They leave out what the glass itself gained, where undoing the defect shows a gain. If the Re held all the change, its formal valence would be the charge plus 4. An atom's spin or share is that in its Voronoi cell.", "charges_tried": ["+3", "+2", "+1", "0", "−1"], "site": "3 of 6", "place_angstrom": [7.27, 6.75, 11.38], "bonds_of_the_Hf_that_was_there_in_r2scan": "O at 1.94, O at 1.98, O at 2.03, O at 2.10, O at 2.12 Å", "the_host_cells_atoms_by_number_of_bonds_in_r2scan": {"Hf": {"5": 3, "6": 9, "7": 6}, "O": {"2": 35, "3": 35, "4": 2}, "Si": {"4": 18}}, "structure_before_relaxing_made_from_the_r2scan_host": {"lattice_angstrom": [[11.518, -0.113, 0.34], [-0.113, 11.461, 0.199], [0.34, 0.199, 11.289]], "positions_angstrom": {"Hf1": [7.66, 9.2, 2.18], "Hf2": [6.88, 6.23, 3.73], "Hf3": [9.66, 10.24, 7.6], "Hf4": [7.88, 3.55, 4.8], "Hf5": [10.28, 5.76, 9.98], "Hf6": [1.87, 8.16, 2.47], "Hf7": [10.61, 1.58, 5.61], "Hf8": [9.3, 8.92, 10.45], "Hf9": [7.3, 0.22, 5.04], "Hf10": [2.53, 3.62, 5.85], "Hf11": [1.2, 1.51, 1.29], "Hf12": [2.42, 6.29, 8.42], "Hf13": [11.29, 7.45, 7.28], "Hf14": [5.84, 5.38, 6.86], "Hf15": [1.48, 0.86, 7.5], "Hf16": [9.59, 0.59, 2.69], "Hf17": [4.98, 1.98, 6.75], "O18": [6.54, 9.59, 6.0], "O19": [5.34, 0.03, 6.17], "O20": [5.98, 5.49, 8.83], "O21": [7.21, 1.67, 10.68], "O22": [5.86, 9.75, 2.57], "O23": [10.62, 7.07, 11.47], "O24": [10.53, 7.1, 2.91], "O25": [0.44, 6.56, 8.76], "O26": [6.72, 6.99, 5.91], "O27": [11.37, 9.42, 6.47], "O28": [9.76, 3.47, 5.84], "O29": [6.53, 2.09, 5.36], "O30": [7.47, 4.14, 2.76], "O31": [2.27, 10.68, 8.38], "O32": [4.5, 3.94, 6.6], "O33": [4.78, 9.69, 8.24], "O34": [9.92, 5.5, 7.9], "O35": [4.1, 11.14, 3.84], "O36": [10.92, 6.75, 5.5], "O37": [9.6, 9.0, 1.24], "O38": [0.94, 3.48, 1.36], "O39": [8.79, 10.44, 9.35], "O40": [4.07, 6.64, 6.83], "O41": [8.59, 7.06, 9.86], "O42": [3.47, 5.2, 9.66], "O43": [3.64, 10.18, 10.57], "O44": [4.86, 0.98, 9.79], "O45": [3.94, 9.11, 5.83], "O46": [4.98, 6.28, 3.23], "O47": [0.95, 9.36, 3.75], "O48": [2.9, 8.11, 9.14], "O49": [2.88, 7.24, 4.4], "O50": [5.47, 6.03, 11.29], "O51": [6.28, 4.71, 4.91], "O52": [9.72, 2.86, 8.24], "O53": [4.51, 0.02, 1.01], "O54": [0.67, 8.42, 0.95], "O55": [7.76, 8.18, 4.07], "O56": [0.88, 2.35, 5.79], "O57": [3.36, 9.27, 2.07], "O58": [7.47, 6.99, 1.95], "O59": [11.11, 0.34, 1.5], "O60": [1.78, 7.71, 6.72], "O61": [3.01, 4.6, 4.2], "O62": [3.63, 1.87, 4.95], "O63": [3.06, 2.02, 7.4], "O64": [8.87, 5.54, 4.36], "O65": [5.37, 3.51, 10.48], "O66": [1.83, 4.95, 7.04], "O67": [8.08, 4.77, 0.2], "O68": [8.18, 10.69, 3.71], "O69": [2.5, 6.3, 2.16], "O70": [0.56, 1.94, 8.87], "O71": [9.82, 1.42, 10.4], "O72": [8.67, 0.18, 6.36], "O73": [10.49, 8.63, 8.75], "O74": [10.81, 3.91, 10.33], "O75": [2.63, 1.03, 11.13], "O76": [8.84, 8.62, 6.59], "O77": [10.95, 2.26, 3.45], "O78": [10.83, 11.32, 4.65], "O79": [7.52, 8.84, 11.43], "O80": [8.19, 11.25, 1.25], "O81": [11.07, 0.33, 7.19], "O82": [8.67, 1.66, 4.22], "O83": [1.79, 11.28, 5.4], "O84": [9.98, 4.26, 1.9], "O85": [8.54, 2.22, 1.32], "O86": [6.26, 2.34, 8.23], "O87": [11.47, 4.84, 3.86], "O88": [7.74, 4.32, 6.9], "O89": [2.12, 1.01, 2.9], "Si90": [3.19, 7.68, 5.93], "Si91": [7.57, 8.34, 5.68], "Si92": [10.4, 6.05, 4.17], "Si93": [11.27, 3.71, 2.73], "Si94": [9.3, 4.13, 7.3], "Si95": [10.69, 7.78, 1.45], "Si96": [8.47, 3.89, 1.51], "Si97": [5.95, 2.17, 9.79], "Si98": [3.33, 9.64, 9.08], "Si99": [4.42, 10.41, 2.42], "Si100": [5.05, 9.92, 6.68], "Si101": [5.02, 5.05, 10.07], "Si102": [3.41, 5.94, 3.43], "Si103": [0.46, 10.37, 4.87], "Si104": [4.0, 0.22, 10.91], "Si105": [8.57, 1.3, 11.39], "Si106": [2.99, 0.63, 4.18], "Si107": [10.66, 2.5, 9.55], "Re108": [7.27, 6.75, 11.38]}}, "gap_in_hse06_ev": 6.04, "gap_in_r2scan_ev": 4.88, "levels": [{"charges": "+3/+2", "above_valence_edge_in_hse06_ev": 0.67, "below_conduction_edge_in_hse06_ev": 5.37, "above_valence_edge_in_r2scan_ev": 0.13}, {"charges": "+2/+1", "above_valence_edge_in_hse06_ev": 2.04, "below_conduction_edge_in_hse06_ev": 4.0, "above_valence_edge_in_r2scan_ev": 1.42}, {"charges": "+1/0", "above_valence_edge_in_hse06_ev": 3.5, "below_conduction_edge_in_hse06_ev": 2.53, "above_valence_edge_in_r2scan_ev": 2.84}, {"charges": "0/−1", "above_valence_edge_in_hse06_ev": 4.27, "below_conduction_edge_in_hse06_ev": 1.77, "above_valence_edge_in_r2scan_ev": 3.34}], "vertical_levels": [{"from_charge": "+3", "to_charge": "+2", "above_valence_edge_in_hse06_ev": 2.09, "below_conduction_edge_in_hse06_ev": 3.95}, {"from_charge": "+2", "to_charge": "+3", "above_valence_edge_in_hse06_ev": -0.79, "below_conduction_edge_in_hse06_ev": 6.82, "notes_on_hse06": ["Here it lies within the valence band."]}, {"from_charge": "+2", "to_charge": "+1", "above_valence_edge_in_hse06_ev": 3.26, "below_conduction_edge_in_hse06_ev": 2.78}, {"from_charge": "+1", "to_charge": "+2", "above_valence_edge_in_hse06_ev": 0.76, "below_conduction_edge_in_hse06_ev": 5.27}, {"from_charge": "+1", "to_charge": "0", "above_valence_edge_in_hse06_ev": 4.61, "below_conduction_edge_in_hse06_ev": 1.43}, {"from_charge": "0", "to_charge": "+1", "above_valence_edge_in_hse06_ev": 2.39, "below_conduction_edge_in_hse06_ev": 3.64}, {"from_charge": "0", "to_charge": "−1", "above_valence_edge_in_hse06_ev": 6.13, "below_conduction_edge_in_hse06_ev": -0.1, "notes_on_hse06": ["Here it lies within the conduction band."]}, {"from_charge": "−1", "to_charge": "0", "above_valence_edge_in_hse06_ev": 2.41, "below_conduction_edge_in_hse06_ev": 3.62}], "u_by_charge_in_hse06_ev": {"+2": 1.37, "+1": 1.46, "0": 0.77}, "states_in_hse06": [{"charge": "+3", "unpaired_electrons": 0, "lowest_of_the_charges_tried_at_fermi_levels": "below 0.67 eV", "formation_energy_in_r2scan_ev": 3.82, "correction_included_in_hse06_ev": 1.38, "bonds_of_the_added_Re": "O at 1.76, O at 1.77, O at 1.81, O at 1.88, O at 1.92, O at 2.18 Å", "other_minima": [{"uncorrected_energy_over_this_in_hse06_ev": 0.44, "unpaired_electrons": 2, "carriers": "some trapped elsewhere in the film"}], "unpaired_electrons_tried_in_either_method": [0, 2], "starts": {"HSE06": 2, "r²SCAN": 14}, "largest_force_ev_per_angstrom": 0.031, "relaxed_positions_of_atoms_that_moved_over_0.15_angstrom": {"Hf1": [7.69, 9.52, 2.48], "Hf2": [6.76, 6.02, 3.45], "Hf5": [10.62, 5.68, 9.87], "Hf6": [1.76, 8.29, 2.41], "Hf7": [10.53, 1.55, 5.97], "Hf8": [9.06, 8.5, 10.24], "Hf9": [7.34, 0.31, 5.28], "Hf12": [2.59, 6.31, 8.31], "Hf13": [11.43, 7.35, 7.14], "Hf14": [5.98, 5.42, 6.99], "Hf16": [9.72, 0.69, 2.83], "O19": [5.41, 0.09, 6.3], "O20": [6.17, 5.43, 9.24], "O21": [7.15, 1.45, 10.76], "O22": [5.84, 9.77, 2.37], "O23": [10.6, 7.14, 11.3], "O24": [10.09, 7.19, 2.83], "O25": [0.64, 6.61, 8.69], "O26": [6.9, 7.12, 6.52], "O29": [6.57, 2.19, 5.48], "O34": [10.14, 5.42, 7.87], "O37": [9.06, 8.75, 1.04], "O38": [0.79, 3.55, 1.06], "O39": [8.73, 10.14, 9.36], "O41": [8.6, 6.37, 9.94], "O42": [3.51, 5.07, 9.57], "O46": [4.89, 6.03, 3.02], "O49": [3.08, 7.31, 4.35], "O50": [5.39, 5.76, 11.45], "O51": [6.36, 4.94, 5.04], "O52": [9.9, 2.7, 8.08], "O54": [0.34, 8.57, 1.06], "O55": [7.38, 8.0, 4.05], "O56": [0.86, 2.3, 5.94], "O58": [7.2, 6.51, 1.39], "O59": [11.17, 0.23, 1.66], "O60": [1.9, 7.69, 6.64], "O65": [5.27, 3.29, 10.62], "O67": [7.51, 4.35, 0.17], "O68": [8.19, 10.75, 3.91], "O69": [2.34, 6.4, 2.18], "O70": [0.59, 1.81, 9.0], "O72": [8.73, 0.23, 6.6], "O73": [10.21, 8.22, 8.6], "O76": [8.92, 8.84, 6.2], "O77": [10.8, 2.41, 3.13], "O78": [10.85, 11.42, 4.82], "O79": [6.97, 7.96, 10.6], "O80": [8.26, 11.21, 1.38], "O81": [11.12, 0.19, 7.38], "O82": [8.77, 1.69, 4.46], "O84": [9.76, 4.36, 1.58], "O87": [11.33, 4.98, 3.49], "O88": [7.85, 4.31, 7.0], "O89": [2.15, 1.19, 2.92], "Si90": [3.33, 7.71, 5.88], "Si92": [10.28, 6.09, 4.04], "Si93": [11.12, 3.83, 2.38], "Si95": [10.42, 7.81, 1.37], "Si96": [8.28, 3.75, 1.48], "Si97": [5.93, 2.0, 9.86], "Si101": [4.93, 4.77, 10.15], "Re108": [7.08, 6.26, 11.04]}}, {"charge": "+2", "unpaired_electrons": 1, "carriers": "on or beside the defect", "lowest_of_the_charges_tried_at_fermi_levels": "above 0.67 eV and below 2.04 eV", "formation_energy_in_r2scan_ev": 3.95, "correction_included_in_hse06_ev": 0.55, "bonds_of_the_added_Re": "O at 1.75, O at 1.81, O at 1.86, O at 1.89, O at 1.94 Å", "atoms_with_most_spin": [{"atom": "Re108", "spin": 0.73}], "unpaired_electrons_tried_in_either_method": [1], "starts": {"HSE06": 1, "r²SCAN": 9}, "largest_force_ev_per_angstrom": 0.012, "relaxed_positions_of_atoms_that_moved_over_0.15_angstrom": {"Hf1": [7.67, 9.37, 2.26], "Hf5": [10.47, 5.74, 9.91], "O22": [5.83, 9.77, 2.42], "O24": [10.38, 7.06, 2.87], "O41": [8.52, 6.81, 9.99], "O42": [3.54, 5.28, 9.76], "O50": [5.68, 6.1, 11.27], "O58": [7.5, 6.79, 1.82], "O67": [7.91, 4.71, 0.29], "O73": [10.32, 8.4, 8.71], "O79": [7.44, 8.5, 11.33], "Re108": [7.35, 6.62, 11.41]}}, {"charge": "+1", "unpaired_electrons": 2, "carriers": "on or beside the defect", "lowest_of_the_charges_tried_at_fermi_levels": "above 2.04 eV and below 3.50 eV", "formation_energy_in_r2scan_ev": 5.37, "correction_included_in_hse06_ev": 0.09, "bonds_of_the_added_Re": "O at 1.83, O at 1.83, O at 1.85, O at 2.00, O at 2.05 Å", "atoms_with_most_spin": [{"atom": "Re108", "spin": 1.45}, {"atom": "O50", "spin": 0.13, "from_the_added_atom_angstrom": 1.8, "bonds": "Si at 1.67, Re at 1.83 Å"}, {"atom": "O67", "spin": 0.11, "from_the_added_atom_angstrom": 2.1, "bonds": "Si at 1.62, Re at 2.05, Hf at 2.83 Å"}], "other_minima": [{"uncorrected_energy_over_this_in_hse06_ev": 0.07, "unpaired_electrons": 0}], "unpaired_electrons_tried_in_either_method": [0, 2], "starts": {"HSE06": 2, "r²SCAN": 12}, "largest_force_ev_per_angstrom": 0.021, "relaxed_positions_of_atoms_that_moved_over_0.15_angstrom": {"O41": [8.54, 6.96, 9.98], "O42": [3.59, 5.3, 9.74], "O50": [5.7, 6.09, 11.24], "O67": [7.89, 4.66, 0.22], "O73": [10.36, 8.46, 8.72]}}, {"charge": "0", "unpaired_electrons": 1, "carriers": "on or beside the defect", "lowest_of_the_charges_tried_at_fermi_levels": "above 3.50 eV and below 4.27 eV", "formation_energy_in_r2scan_ev": 8.22, "bonds_of_the_added_Re": "O at 1.84, O at 1.91, O at 1.91, O at 2.04, O at 2.20 Å", "atoms_with_most_spin": [{"atom": "Re108", "spin": 0.73}, {"atom": "O50", "spin": 0.12, "from_the_added_atom_angstrom": 1.8, "bonds": "Si at 1.65, Re at 1.84 Å"}], "other_minima": [{"uncorrected_energy_over_this_in_hse06_ev": 0.09, "unpaired_electrons": 3}], "unpaired_electrons_tried_in_either_method": [1, 3], "starts": {"HSE06": 3, "r²SCAN": 15}, "largest_force_ev_per_angstrom": 0.043, "relaxed_positions_of_atoms_that_moved_over_0.15_angstrom": {"O50": [5.67, 5.97, 11.28]}}, {"charge": "−1", "unpaired_electrons": 2, "carriers": "on or beside the defect", "lowest_of_the_charges_tried_at_fermi_levels": "above 4.27 eV", "formation_energy_in_r2scan_ev": 11.55, "correction_included_in_hse06_ev": 0.19, "bonds_of_the_added_Re": "O at 1.87, O at 1.91, O at 1.92, O at 2.05 Å", "atoms_with_most_spin": [{"atom": "Re108", "spin": 1.55}, {"atom": "O50", "spin": 0.14, "from_the_added_atom_angstrom": 1.9, "bonds": "Si at 1.64, Re at 1.87 Å"}], "other_minima": [{"uncorrected_energy_over_this_in_hse06_ev": 0.16, "unpaired_electrons": 2}, {"uncorrected_energy_over_this_in_hse06_ev": 0.16, "unpaired_electrons": 4}], "unpaired_electrons_tried_in_either_method": [0, 2, 4], "starts": {"HSE06": 3, "r²SCAN": 15}, "largest_force_ev_per_angstrom": 0.02, "relaxed_positions_of_atoms_that_moved_over_0.15_angstrom": {"Hf1": [7.54, 9.37, 2.23], "Hf2": [6.71, 6.09, 3.11], "Hf5": [10.16, 5.73, 10.07], "O18": [6.49, 9.63, 5.85], "O22": [5.97, 10.4, 2.81], "O26": [6.79, 7.17, 6.46], "O30": [7.44, 4.17, 2.53], "O32": [4.53, 3.96, 6.43], "O34": [9.75, 5.5, 8.01], "O35": [3.85, 11.08, 3.91], "O36": [10.78, 6.66, 5.55], "O37": [9.54, 8.96, 1.37], "O39": [8.98, 10.5, 9.4], "O41": [8.36, 7.15, 10.19], "O42": [3.51, 5.3, 9.79], "O46": [4.78, 5.77, 2.98], "O49": [3.03, 7.21, 4.36], "O50": [5.68, 5.86, 11.33], "O51": [6.4, 5.04, 4.82], "O53": [4.32, 0.07, 1.07], "O54": [0.67, 8.55, 1.05], "O55": [7.51, 7.97, 4.02], "O57": [3.62, 9.17, 2.13], "O58": [6.23, 7.72, 1.93], "O61": [2.7, 4.57, 4.2], "O64": [8.85, 5.5, 4.14], "O66": [1.87, 4.87, 7.17], "O67": [8.38, 4.49, -0.07], "O69": [2.3, 6.34, 2.19], "O71": [9.88, 1.55, 10.45], "O73": [10.23, 8.46, 8.68], "O74": [11.06, 3.98, 10.19], "O76": [8.84, 8.83, 6.3], "O79": [7.59, 9.17, 11.48], "Si96": [8.54, 3.84, 1.37], "Si102": [3.24, 5.82, 3.38], "Re108": [6.95, 7.22, 11.47]}}]}